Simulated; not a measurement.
{"formula": "Y4IrCl5", "space_group": "C2/m", "property": "electric field gradients and quadrupole couplings", "method": {"name": "r²SCAN+rVV10", "program": "dft", "known_error": "These runs use the DFT code's usual PAW data, as the ground state did."}, "notes": ["The gradients are for atoms at rest. Vzz is the tensor's principal value of largest size. A coupling is the size of eQVzz/h, for the isotope's tabulated quadrupole moment Q (Stone, IAEA, INDC(NDS)-0833, 2021). A site's number counts its element's sites in the structure's order.", "Spin–orbit coupling is left out, which can move the gradients at and beside Ir. In our tests it moved some heavy elements' by next to nothing, and Bi's in Bi₂Se₃ by over half.", "The gradients are those of the magnetic state, whose order, uneven filling of the orbitals or slight distortion can give a site a gradient or an asymmetry that the structure's symmetry forbids. Where it makes a site's atoms differ, the largest is given. An NQR line leaves out the hyperfine field of that order, which would split it.", "The remaining notes are on the crystal's structure and ground state.", "Without a U, r²SCAN+rVV10 can turn an insulating oxide or halide with moments into a metal.", "r²SCAN+rVV10 can give a metal moments that are too large, or that the real one lacks, and can choose the wrong order."], "caution": "The crystal's structure or ground state is in some doubt; see the notes after the results.", "values": {"sites": {"Y1": {"Vzz_1e21_V_per_m2": -6.02, "asymmetry": 0.34}, "Y2": {"Vzz_1e21_V_per_m2": 7.82, "asymmetry": 0.42}, "Ir": {"Vzz_1e21_V_per_m2": 31.2, "asymmetry": 0.17, "Vzz_axis": "along b", "isotope": "191Ir", "quadrupole_coupling_size_MHz": 616, "highest_NQR_line_MHz": 310}, "Cl1": {"Vzz_1e21_V_per_m2": -4.76, "asymmetry": 0.79, "isotope": "35Cl", "quadrupole_coupling_size_MHz": 9.41, "highest_NQR_line_MHz": 5.17}, "Cl2": {"Vzz_1e21_V_per_m2": 1.16, "asymmetry": 0.35, "isotope": "35Cl", "quadrupole_coupling_size_MHz": 2.29, "highest_NQR_line_MHz": 1.17}, "Cl3": {"Vzz_1e21_V_per_m2": -1.88, "asymmetry": 0.58, "isotope": "35Cl", "quadrupole_coupling_size_MHz": 3.71, "highest_NQR_line_MHz": 1.96}}}, "structure": {"cell": {"a": 17.751, "b": 3.892, "c": 8.165, "beta": 105.6}, "sites": [["Y", "4i", 0.1557, 0, 0.0921], ["Y", "4i", 0.4961, 0, 0.7695], ["Ir", "2a", 0, 0, 0], ["Cl", "2c", 0, 0, 0.5], ["Cl", "4i", 0.3245, 0, 0.1442], ["Cl", "4i", 0.3242, 0, 0.664]], "relaxed_in": "r²SCAN+rVV10", "starting_structure": "a calculated one from the Alexandria database"}, "ground_state": {"method": "r²SCAN+rVV10", "program": "dft", "energy_above_hull_meV_per_atom": 33, "magnetic_order": "ferromagnetic", "kind_of_order_is_decided_in_this_method": false}, "notes_on_the_results": {"notes": ["By Löwdin's projections in the DFT code, Ir's d orbitals hold 8.01 electrons, and dxy + dx²−y² − (dxz + dyz)/2 − dz² is −0.05, with z along the axis of Vzz. These counts move charge from anions to cations, so they compare only between sites with like neighbours, and to about 0.03 electron. A positive imbalance makes Vzz more positive, but uneven p orbitals, which aren't counted, often outweigh it.", "The gradient at Ir is less sure than the known error says.", "At Y1, Y2, Cl1, Cl2 and Cl3, a coarser mesh of k-points may change the gradient by up to a quarter, or by 0.04 × 10²¹ V/m² where it is small.", "The remaining notes are on the crystal's structure and ground state.", "The magnetic order is undecided, since the lowest states are too close to rank with confidence."]}, "run_times": {"this_property": ["r²SCAN+rVV10 single point with electric field gradients (10 atoms, 1,470 k-points, spin-polarised): 5.2 min on 16 vCPUs (Intel Xeon).", "r²SCAN+rVV10 single point with electric field gradients on a coarser k-mesh as a check (10 atoms, 756 k-points, spin-polarised): 1.7 min on 16 vCPUs (Intel Xeon).", "r²SCAN+rVV10 single point (10 atoms, 405 k-points, spin-polarised): 93 s on 16 vCPUs (Intel Xeon).", "Together these used 2.3 vCPU-hours."]}}